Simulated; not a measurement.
{"molecule": "Rh(acac)2", "what": "How bis(acetylacetonato)rhodium ionises, takes up an electron and breaks into ions, in the gas", "formula": "C10H14O4Rh", "ligands": {"acac": "acetylacetonato"}, "about": "Each species is calculated as one molecule in vacuum, in its lowest form found. Molecules are chosen to fill series, and some have never been made.", "series": ["The ions of M(acac)2, in the gas", "The ions of RhX2, in the gas", "The ions of Rh(acac)ₙ, in the gas", "Ions by the loss of acac from M(acac)2, in the gas", "Ions by the loss of X from RhX2, in the gas", "Ions by the loss of acac from Rh(acac)ₙ, in the gas"], "method": {"program": "PySCF 2.15.1, with density fitting. Our own code converges most of its orbitals, by direct minimisation, moves the atoms, and does some of its sums in a faster order.", "structures": "Relaxed in ωB97X-D3(BJ) and def2-TZVP (def2-SVP on C and H past 12 atoms), with core potentials beyond Kr, and with diffuse s and p functions for an anion. Differences of its forces gave the harmonic vibrations. Hirshfeld's charges and spins rest on spherical, spin-restricted Hartree–Fock atoms in their ground configurations, with fractional fillings.", "search": "A neutral's shapes, conformers and spins were searched with the learned potential OrbMol-v2, and then with DFT. Each ion was relaxed in its likely spins, first in def2-SVP, from the neutral's structure, from forms that the potential proposed and, with up to 8 atoms, from stretched and bent ones. It's the lowest form that any start reached, even if its bonds changed. Other isomers weren't searched for, and may lie lower.", "energies": "Differences of single points on those structures, with all electrons and scalar relativity (X2C), in x2c-TZVPPall with diffuse s, p and d functions (on H, x2c-TZVPall with a diffuse s). Each electronic state is the lowest found in ωB97X-D3(BJ), and the other methods start from it. Open shells are unrestricted, and so is a singlet where that was found to lower it. The main method is ωB97M-V, whose VV10 term is added after convergence, and B2GP-PLYP is a double hybrid. Each species has the spin that is lowest in ωB97M-V, unless all three other functionals put another lower. PBE0, and r²SCAN more so, tend to spread a hole or an extra electron too widely, which makes such ions too stable. An anion counts only if it holds its electron, in ωB97M-V and at its own structure, since the energy of one that doesn't depends on the basis.", "shared_terms": "Every method's value includes the same spin–orbit shift, from two-component X2C with Boettger's screening, in a split-valence basis, with 30% exact and 70% non-collinear Slater exchange, whose spin part is scaled where a transition metal's spin would otherwise change. In tests that scaling itself lowered a state by up to 0.14 eV (2% of an ionisation energy), and which states had it isn't recorded. The shift can also miss much of a degenerate level's lowering, which matters most in small radicals of heavy metals. Adiabatic values and thresholds are for 0 K, with the same unscaled zero-point energies. Vertical ones have none. An affinity is positive where the anion lies below the neutral.", "neutrals_whose_search_was_refined_in_PBE0-D3(BJ)_in_dft": ["Rh(acac)2", "Rh(acac)", "acac"]}, "checks_against_measurements": ["On 24 measured vertical ionisation energies of transition metals' compounds (d⁰ and d¹⁰ halides and oxides, metallocenes and two carbonyls), ωB97M-V is off by a mean of 0.22 eV (2.3%), which passes the limit of 5% that was set beforehand, as do its trends. It had no case like this one, so this counts as unchecked.", "On 23 measured adiabatic ionisation energies of transition metals' compounds (small oxides, carbonyls, Cp compounds and three monofluorides), ωB97M-V is off by a mean of 0.22 eV (2.9%), which passes the limit of 5% that was set beforehand, as do its trends. It had no case like this one, so this counts as unchecked.", "On 36 measured adiabatic electron affinities of transition metals' compounds (mostly oxides and carbonyls, with only two halides), ωB97M-V is off by a mean of 0.20 eV (9.8%), which passes the limit of 12% that was set beforehand, as do its trends. It had no case like this one, so this counts as unchecked.", "On 14 measured vertical detachment energies (two thirds of them of metal halides' closed-shell anions), ωB97M-V is off by a mean of 0.13 eV (2.7%), but that is too few to judge. It gave no value for 1 more. Its mean signed error is -2.0%, and its largest is 0.22 eV. Its differences between related molecules are 17% off, and 5 of the 5 that are clearly not zero have the right sign. The other methods' mean errors are PBE0-D3(BJ) 11.1% on 14, r²SCAN-D4 15.0% on 14, B2GP-PLYP-D3(BJ) 5.4% on 14, CCSD(T) 1.2% on 14.", "On 16 measured thresholds of dissociative ionisation (of halomethanes, three hydrides and three carbonyls), ωB97M-V is off by a mean of 0.25 eV (2.1%), which passes the limit of 3% that was set beforehand, as do its trends. It had no case like this one, so this counts as unchecked.", "Vertical affinities and the other thresholds have no check of their own."], "check_of_the_search": "120 of these molecules, of up to 25 atoms, were drawn at random and calculated again from other starts, with twice the search. Of 63 main-group ones, 59 kept their ionisation energies and adiabatic affinity within 0.05 eV (about 0.5% of an ionisation energy), and in 1 a value changed by over 0.2 eV or only one search found the ion. Of 57 with a transition metal, 54 kept their ionisation energies and adiabatic affinity within 0.05 eV (about 0.5% of an ionisation energy), and in none a value changed by over 0.2 eV or only one search found the ion.", "check_in_a_second_code": "Psi4 1.11 repeated ωB97M-V's single points for 56 small molecules drawn at random, from its own first guess and with no search for the electronic state. Of 99 adiabatic ionisation energies and affinities, 88 agree within 0.02 eV (about 0.2% of an ionisation energy, or 1% of an affinity), and 9 differ by over 0.1 eV. In 8 of those Psi4's total energies are the higher, as they would be if it stopped in a higher state. The median difference is 0.3 meV. ", "doubts": ["Some of these results are doubtful; see the notes after them."], "ionisation": {"vertical_ionisation_energy": {"eV": {"ωB97M-V": 7.8, "PBE0-D3(BJ)": 7.38, "r²SCAN-D4": 7.08, "B2GP-PLYP-D3(BJ)": 7.67}, "agreement": "They agree on its sign, and span 0.72 eV (9% of ωB97M-V's).", "of_which_eV": {"spin–orbit": 0.03}}, "adiabatic_ionisation_energy": {"eV": {"ωB97M-V": 7.52, "PBE0-D3(BJ)": 7.34, "r²SCAN-D4": 7.1, "B2GP-PLYP-D3(BJ)": 7.35}, "agreement": "They agree on its sign, and span 0.42 eV (6% of ωB97M-V's).", "of_which_eV": {"zero-point": 0.02, "spin–orbit": 0.05}}, "the_ion's_relaxation_from_the_neutral's_structure_in_ωB97M-V_eV": -0.31, "the_orbital_that_is_emptied_in_ωB97M-V": {"percent_on": {"Rh 4d": 44, "O 2p": 31, "C 2p": 23}, "rms_radius_Å": 2.2, "without_that_electron_it_is_a": "triplet"}}, "attachment": {"vertical_electron_affinity": {"eV": {"ωB97M-V": 1.34, "PBE0-D3(BJ)": 1.36, "r²SCAN-D4": 1.51, "B2GP-PLYP-D3(BJ)": 1.66}, "agreement": "They agree on its sign, and span 0.32 eV (24% of ωB97M-V's).", "of_which_eV": {"spin–orbit": -0.07}}, "adiabatic_electron_affinity": {"eV": {"ωB97M-V": 1.44, "PBE0-D3(BJ)": 1.41, "r²SCAN-D4": 1.54, "B2GP-PLYP-D3(BJ)": 1.67}, "agreement": "They agree on its sign, and span 0.26 eV (18% of ωB97M-V's).", "of_which_eV": {"zero-point": 0.06, "spin–orbit": -0.07}}, "anion's_vertical_detachment_energy": {"eV": {"ωB97M-V": 1.46, "PBE0-D3(BJ)": 1.45, "r²SCAN-D4": 1.58, "B2GP-PLYP-D3(BJ)": 1.72}, "agreement": "They agree on its sign, and span 0.27 eV (18% of ωB97M-V's).", "of_which_eV": {"spin–orbit": -0.06}}, "the_ion's_relaxation_from_the_neutral's_structure_in_ωB97M-V_eV": -0.04, "the_extra_electron's_orbital_in_the_relaxed_anion_in_ωB97M-V": {"percent_on": {"Rh 4d": 81, "Rh 5s": 14}, "rms_radius_Å": 1.3, "without_that_electron_it_is_a": "doublet"}}, "breaking": {"a_threshold_is": "The least energy that an electron has to bring, for two parts at rest in their lowest forms. An ion can appear later than that, since no barrier or rate of breaking is calculated, and attachment happens only at the molecule's resonances, which aren't calculated either. A negative threshold means that the step gives out energy. To break a bond into neutrals or an ion pair, an electron usually has to excite the molecule first, which can take several eV more than the energy given. Only the breaks that are listed were calculated, and another, such as one within a ligand or the loss of H2 or HX, may need less.", "breaks": [{"parts": [{"species": "Rh(acac)", "name": "(acetylacetonato)rhodium", "spins": {"Rh(acac)": "singlet", "Rh(acac)⁺": "doublet", "Rh(acac)⁻": "doublet"}, "in_ωB97M-V_eV": {"adiabatic ionisation energy": 6.99, "adiabatic electron affinity": 0.54}}, {"species": "acac", "name": "the neutral radical of the acetylacetonato ligand", "spins": {"acac": "doublet", "acac⁺": "singlet", "acac⁻": "singlet"}, "in_ωB97M-V_eV": {"adiabatic ionisation energy, to acac⁺ (rearranged)": 8.28, "adiabatic electron affinity": 2.71}, "notes": ["acac⁺ has 1 new O–C contact at a bonding distance (1.54 Å).", "In the search's def2-SVP, the lowest form with the neutral's bonds is a triplet 1.3 eV higher, which may not be a minimum."]}], "thresholds": [{"bond dissociation energy at 0 K": "Rh(acac)2 → Rh(acac) + acac", "eV": {"ωB97M-V": 3.94, "PBE0-D3(BJ)": 4.03, "r²SCAN-D4": 4.24, "B2GP-PLYP-D3(BJ)": 4.19}, "agreement": "They agree on its sign, and span 0.30 eV (8% of ωB97M-V's).", "of_which_eV": {"zero-point": -0.15, "spin–orbit": 0.03}}, {"dissociative ionisation": "e⁻ + Rh(acac)2 → Rh(acac)⁺ + acac + 2 e⁻", "eV": {"ωB97M-V": 10.92, "PBE0-D3(BJ)": 10.85, "r²SCAN-D4": 10.96, "B2GP-PLYP-D3(BJ)": 11.07}, "agreement": "They agree on its sign, and span 0.22 eV (2% of ωB97M-V's).", "of_which_eV": {"zero-point": -0.13, "spin–orbit": 0.02}, "dissociation_energy_of_Rh(acac)2⁺_into_these_in_ωB97M-V_eV": 3.4}, {"dissociative ionisation": "e⁻ + Rh(acac)2 → Rh(acac) + acac⁺ (rearranged) + 2 e⁻", "eV": {"ωB97M-V": 12.22, "PBE0-D3(BJ)": 12.4, "r²SCAN-D4": 12.66, "B2GP-PLYP-D3(BJ)": 12.51}, "agreement": "They agree on its sign, and span 0.44 eV (4% of ωB97M-V's).", "of_which_eV": {"zero-point": -0.13, "spin–orbit": 0.03}, "dissociation_energy_of_Rh(acac)2⁺_into_these_in_ωB97M-V_eV": 4.7}, {"dissociative attachment": "e⁻ + Rh(acac)2 → Rh(acac)⁻ + acac", "eV": {"ωB97M-V": 3.4, "PBE0-D3(BJ)": 3.4, "r²SCAN-D4": 3.48, "B2GP-PLYP-D3(BJ)": 3.67}, "agreement": "They agree on its sign, and span 0.27 eV (8% of ωB97M-V's).", "of_which_eV": {"zero-point": -0.2, "spin–orbit": 0.04}, "dissociation_energy_of_Rh(acac)2⁻_into_these_in_ωB97M-V_eV": 4.84}, {"dissociative attachment": "e⁻ + Rh(acac)2 → Rh(acac) + acac⁻", "eV": {"ωB97M-V": 1.23, "PBE0-D3(BJ)": 1.34, "r²SCAN-D4": 1.53, "B2GP-PLYP-D3(BJ)": 1.38}, "agreement": "They agree on its sign, and span 0.30 eV (24% of ωB97M-V's).", "of_which_eV": {"zero-point": -0.14, "spin–orbit": 0.03}, "dissociation_energy_of_Rh(acac)2⁻_into_these_in_ωB97M-V_eV": 2.66}, {"ion pair": "e⁻ + Rh(acac)2 → Rh(acac)⁺ + acac⁻ + e⁻", "eV": {"ωB97M-V": 8.21, "PBE0-D3(BJ)": 8.17, "r²SCAN-D4": 8.25, "B2GP-PLYP-D3(BJ)": 8.26}, "agreement": "They agree on its sign, and span 0.09 eV (1% of ωB97M-V's).", "of_which_eV": {"zero-point": -0.13, "spin–orbit": 0.02}}]}], "notes": ["In ωB97M-V the lowest dissociative ionisation here is e⁻ + Rh(acac)2 → Rh(acac)⁺ + acac + 2 e⁻, at 10.92 eV. It's the lowest in the other methods too.", "In ωB97M-V the lowest dissociative attachment here is e⁻ + Rh(acac)2 → Rh(acac) + acac⁻, at 1.23 eV. It's the lowest in the other methods too."]}, "structures": [{"species": "Rh(acac)2", "spin": "doublet", "⟨S²⟩_in_ωB97M-V": 0.75, "in_ωB97X-D3(BJ)": {"parts": [{"part": "Rh", "count": 1, "Hirshfeld_charge_e": 0.48, "Hirshfeld_spin": 0.97}, {"part": "acac", "count": 2, "distances_Å": {"Rh–O": [2.007, 2.007]}, "Hirshfeld_charge_e": -0.24, "Hirshfeld_spin": 0.02}], "angles_degrees": {"O–Rh–O": [87, 93, 180]}, "zero_point_energy_eV": 6.218, "atoms_Å": "Rh 0.000 0.000 0.000; C 1.903 -1.789 -3.400; C 0.808 -1.405 -2.433; O 1.194 -0.681 -1.462; C -0.505 -1.855 -2.662; C -1.621 -1.578 -1.852; C -2.973 -2.134 -2.235; O -1.622 -0.881 -0.788; H 1.532 -2.399 -4.235; H 2.680 -2.348 -2.856; H 2.373 -0.875 -3.792; H -0.673 -2.472 -3.545; H -3.354 -2.751 -1.406; H -3.677 -1.300 -2.371; H -2.935 -2.736 -3.152; C -1.902 1.784 3.404; C -0.808 1.405 2.433; O -1.194 0.680 1.463; C 0.505 1.858 2.661; C 1.621 1.581 1.850; C 2.971 2.143 2.229; O 1.622 0.883 0.787; H -2.702 2.305 2.856; H -2.339 0.866 3.826; H -1.538 2.424 4.218; H 0.672 2.476 3.543; H 3.685 1.313 2.345; H 3.338 2.776 1.407; H 2.937 2.730 3.156"}}, {"species": "Rh(acac)2⁺", "spin": "singlet", "spins_relaxed": ["singlet", "triplet", "quintet"], "electronic_energies_of_other_low_spins_over_this_one_eV": {"triplet": {"ωB97M-V": 0.08, "PBE0-D3(BJ)": -0.12, "r²SCAN-D4": -0.16, "B2GP-PLYP-D3(BJ)": 0.09}}, "starts_relaxed": {"by the learned potential": 48, "by DFT": 5}, "in_ωB97X-D3(BJ)": {"parts": [{"part": "Rh", "count": 1, "Hirshfeld_charge_e": 0.74}, {"part": "acac", "count": 2, "distances_Å": {"Rh–O": [1.895, 1.968]}, "Hirshfeld_charge_e": 0.13}], "angles_degrees": {"O–Rh–O": [90, 95, 97, 171]}, "zero_point_energy_eV": 6.237, "atoms_Å": "Rh 0.000 0.000 0.000; C 1.723 -3.807 0.720; C 1.557 -2.406 0.213; O 0.419 -1.875 0.424; C 2.607 -1.769 -0.492; C 2.520 -0.546 -1.139; C 3.650 -0.018 -1.974; O 1.495 0.266 -1.134; H 1.125 -4.480 0.085; H 2.770 -4.133 0.693; H 1.326 -3.878 1.742; H 3.542 -2.316 -0.596; H 4.500 -0.711 -1.987; H 3.294 0.145 -3.003; H 3.970 0.957 -1.577; C -0.838 4.120 -0.547; C -0.281 2.860 0.043; O -0.696 1.776 -0.482; C 0.610 2.913 1.142; C 1.067 1.823 1.865; C 1.905 1.996 3.099; O 0.834 0.563 1.606; H -0.780 4.069 -1.644; H -0.316 5.013 -0.180; H -1.903 4.191 -0.276; H 0.907 3.900 1.496; H 2.083 3.055 3.321; H 1.395 1.523 3.952; H 2.867 1.479 2.960"}}, {"species": "Rh(acac)2⁻", "spin": "singlet", "spins_relaxed": ["singlet", "triplet"], "starts_relaxed": {"by the learned potential": 28, "by DFT": 3}, "in_ωB97X-D3(BJ)": {"parts": [{"part": "Rh", "count": 1, "Hirshfeld_charge_e": 0.1}, {"part": "acac", "count": 2, "distances_Å": {"Rh–O": [2.034, 2.034]}, "Hirshfeld_charge_e": -0.55}], "angles_degrees": {"O–Rh–O": [87, 93, 180]}, "zero_point_energy_eV": 6.158, "atoms_Å": "Rh 0.000 0.000 0.000; C 2.467 -0.470 3.507; C 1.839 -0.750 2.149; O 0.998 0.107 1.770; C 2.241 -1.912 1.449; C 1.763 -2.327 0.182; C 2.318 -3.614 -0.413; O 0.909 -1.740 -0.533; H 3.195 -1.239 3.805; H 2.967 0.511 3.478; H 1.671 -0.411 4.267; H 2.988 -2.548 1.930; H 2.778 -3.391 -1.389; H 1.488 -4.315 -0.594; H 3.064 -4.096 0.236; C -2.462 0.474 -3.510; C -1.836 0.752 -2.150; O -0.998 -0.107 -1.770; C -2.237 1.915 -1.451; C -1.761 2.329 -0.184; C -2.314 3.617 0.411; O -0.910 1.740 0.533; H -3.194 1.240 -3.806; H -1.666 0.421 -4.269; H -2.957 -0.510 -3.484; H -2.982 2.552 -1.934; H -3.060 4.099 -0.238; H -2.773 3.395 1.388; H -1.483 4.317 0.589"}}], "notes_on_the_results": {"doubts": ["The methods disagree on the spin of Rh(acac)2⁺: the triplet is lower in PBE0-D3(BJ) and r²SCAN-D4, by up to 0.16 eV. The relaxed Rh(acac)2⁺ is taken as the singlet in every method.", "The methods disagree on the spin of Rh(acac): the triplet is lower in B2GP-PLYP-D3(BJ), by up to 0.03 eV. The relaxed Rh(acac) is taken as the singlet in every method.", "In ωB97M-V, Rh(acac) is a mixture of spins (⟨S²⟩ is 0.41, against 0.00 for a pure singlet), and no energy is corrected for that.", "The methods disagree on the spin of Rh(acac)⁻: the quartet is lower in B2GP-PLYP-D3(BJ), by up to 0.12 eV. The relaxed Rh(acac)⁻ is taken as the doublet in every method.", "In ωB97M-V, Rh(acac)⁻ is a mixture of spins (⟨S²⟩ is 1.20, against 0.75 for a pure doublet), and no energy is corrected for that."]}, "run_times": ["ωB97X-D3(BJ) relaxations of a neutral species, with its vibrations, and its single points in four functionals and with spin–orbit coupling, and its ions at that structure, its Hartree–Fock orbitals and its dipole in small fields, in PySCF (29 atoms): 7,153 s on 16 vCPUs (AMD EPYC).", "search over the ions' shapes, conformers and spins, with the learned potential OrbMol-v2, 3 runs (14 to 29 atoms): 92 to 237 s each on 4 vCPUs (AMD EPYC).", "ωB97X-D3(BJ) relaxations of a cation, with its vibrations, and its single points in four functionals and with spin–orbit coupling, in PySCF (29 atoms): 7,197 s on 16 vCPUs (AMD EPYC).", "ωB97X-D3(BJ) relaxations of an anion, with its vibrations, and its single points in four functionals and with spin–orbit coupling, in PySCF (29 atoms): 6,994 s on 16 vCPUs (Intel Xeon).", "ωB97X-D3(BJ) relaxations of a neutral species, with its vibrations, and its single points in four functionals and with spin–orbit coupling, and its ions at that structure, its Hartree–Fock orbitals and its dipole in small fields, in PySCF, 2 runs (14 to 15 atoms): 653 to 2,031 s each on 8 vCPUs (AMD EPYC).", "ωB97X-D3(BJ) relaxations of a cation, with its vibrations, and its single points in four functionals and with spin–orbit coupling, in PySCF, 2 runs (14 to 15 atoms): 431 to 1,425 s each on 8 vCPUs (AMD EPYC).", "ωB97X-D3(BJ) relaxations of an anion, with its vibrations, and its single points in four functionals and with spin–orbit coupling, in PySCF, 2 runs (14 to 15 atoms): 517 to 2,406 s each on 8 vCPUs (AMD EPYC, Intel Xeon)."]}